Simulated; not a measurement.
{"material": "amorphous Si₆₉Mg₃₁ oxynitride with 39% N", "family": "silicate glasses and oxynitrides", "design": {"base": "Si", "second": "Mg", "second_percent": 31, "third": null, "third_percent": 0, "fourth": null, "fourth_percent": 0, "nitrogen": 39}, "nominal_atomic_percent": {"Mg": 12.84, "N": 22.85, "O": 35.73, "Si": 28.58}, "method": "The learned potential PET-MAD-S 1.6 cooled 6 melts of about 98 atoms (starting temperature 3900 to 4200 K) at 86 to 91 K/ps, with its pressure corrected to DFT's, to 45% of their starting temperature, and then to 300 K in a few ps. r²SCAN+rVV10 then relaxed each glass's atoms and volume at 0 K. Springs kept the hot anions from pairing. So fast a quench leaves more disorder than a real glass has, and the composition may really crystallise or unmix. VASP then calculated the cells in r²SCAN+rVV10 at one k-point, without spin. A cell counts as relaxed if no force is over 0.15 eV/Å. A learned potential proposes how the ions follow a strain or a field, and directions in which it slides are pinned. That can leave one cell's modulus a fifth too high. The moduli are Voigt's averages, an upper bound. Neighbours are counted within 1.32 times the cation's usual distance to its three nearest anions, and their means are over the cations. The mean bond length averages each kind of bond's median. The formation energy is from the elements' crystals and molecules, whose runs had their own cutoff and k-meshes, with no correction. The electrons' responses are plain r²SCAN's. The spectrum is of independent electrons on a finer mesh, with the empty bands raised by HSE06's shift. Tauc's line is fitted where α is 30,000 to 200,000 per cm, and no gap is given where it ends well below the cells' lowest transitions. The index is at 633 nm, from ε∞ in a finite field, with that spectrum's dispersion.", "check_against_measurements": {"summary": "Against measurements on dense films and bulk glasses of oxides and oxynitrides, this method's mean error, and its root-mean-square error in a change, were: density 1% low and 5% (45 cases); Young's modulus 18% low and 21% (29 cases); index 1% high and 3% (34 cases); dielectric constant κ 3% low and 37% (76 cases); Tauc gap 13% low and 23% (31 cases, and 1 with no value). Over amorphous materials of all sorts, they were 1% high and 2% for 50 bond lengths, and 1% high and 13% for 53 coordination numbers. No formation energy or thermal conductivity was compared.", "properties": {"density": {"bar": "met", "least_change_taken_as_resolved": "12%"}, "Young's modulus": {"bar": "missed, with an error in a change of 21% (23% among films), against a bar of 11% and 64% for predicting no change", "least_change_taken_as_resolved": "26%"}, "refractive index": {"bar": "missed, with an error in a change of 4.1% among films, against a bar of 3.5% and 19% for predicting no change", "least_change_taken_as_resolved": "7%"}, "dielectric constant κ": {"bar": "missed, with an error in a change of 37% (45% among films), against a bar of 15% and 90% for predicting no change", "least_change_taken_as_resolved": "45%"}, "Tauc gap": {"bar": "missed, with an error in a change of 23%, against a bar of 9% and 39% for predicting no change", "least_change_taken_as_resolved": "26%"}, "mean bond length": {"bar": "missed, with an error in a change of 2.7% among films, against a bar of 2% and 22% for predicting no change", "least_change_taken_as_resolved": "4%"}, "mean coordination number": {"bar": "missed, with an error in a change of 13% (15% among films), against a bar of 10% and 69% for predicting no change", "least_change_taken_as_resolved": "17%"}}}, "density_g_per_cm3": {"mean": 2.766, "standard_error": 0.033, "cells": 6}, "youngs_modulus_gpa": {"mean": 131.39, "standard_error": 3.332, "cells": 6}, "refractive_index": {"mean": 1.741, "standard_error": 0.008, "cells": 4}, "static_dielectric_constant": {"mean": 8.026, "standard_error": 0.116, "cells": 4}, "tauc_gap_ev": {"mean": 5.325, "standard_error": 0.061, "cells": 4}, "mean_coordination": {"mean": 4.243, "standard_error": 0.03, "cells": 6}, "mean_bond_length_angstrom": {"mean": 1.817, "standard_error": 0.005, "cells": 6}, "formation_energy_ev_per_atom": {"mean": -2.197, "standard_error": 0.007, "cells": 6}, "reuss_lower_bound_on_youngs_modulus_gpa": 121.735, "neighbours": {"Mg": {"N": {"number": 1.627, "median_distance_angstrom": 2.142}, "O": {"number": 3.147, "median_distance_angstrom": 2.038}}, "N": {"Mg": {"number": 0.91, "median_distance_angstrom": 2.142}, "Si": {"number": 2.448, "median_distance_angstrom": 1.717}}, "O": {"Mg": {"number": 1.124, "median_distance_angstrom": 2.038}, "Si": {"number": 1.643, "median_distance_angstrom": 1.647}}, "Si": {"N": {"number": 1.952, "median_distance_angstrom": 1.717}, "O": {"number": 2.054, "median_distance_angstrom": 1.647}}}, "spectrum": {"note": "Near and below the gap it includes the defect states that so fast a quench leaves.", "photon_energy_ev": [4.3, 4.8, 5.3, 5.8, 6.3, 6.8, 7.3, 7.8, 8.3], "epsilon_2": [0.004, 0.015, 0.06, 0.134, 0.267, 0.511, 0.89, 1.303, 1.811]}, "notes_on_the_results": {"remarks": ["HSE06's highest filled and lowest empty levels at Γ, which may be a defect's, lie 3.94, 4.17, 4.43, 4.42 eV apart in the cells. It puts the six levels on each side of the gap 0.95 eV further apart, on average, than r²SCAN does.", "Tauc's line is fitted to the cells' mean r²SCAN spectrum of independent electrons, raised by that much, where α is 30,000 to 200,000 cm⁻¹. α first reaches 10,000 cm⁻¹ at 5.50 eV and 100,000 cm⁻¹ at 6.95 eV.", "The cells' own indices are 1.729, 1.733, 1.740, 1.763, and those cells' mean density is 2.806 g/cm³."]}, "run_times": ["melt and quench on the learned potential PET-MAD-S 1.6 (with VASP's single points, to correct its pressure), 6 runs (96 to 104 atoms): 2,822 to 6,201 s each on 4 vCPUs (AMD EPYC, Intel Xeon).", "r²SCAN+rVV10 relaxation in VASP, 6 runs (96 to 104 atoms): 165 to 454 s each on 16 vCPUs (AMD EPYC, Intel Xeon).", "r²SCAN response to a field in VASP, 4 runs (96 to 97 atoms): 654 to 817 s each on 16 vCPUs (AMD EPYC).", "r²SCAN+rVV10 force constants in VASP, 4 runs (96 to 97 atoms): 435 to 624 s each on 16 vCPUs (AMD EPYC).", "r²SCAN+rVV10 elastic constants in VASP, 6 runs (96 to 104 atoms): 711 to 1,168 s each on 16 vCPUs (AMD EPYC, Intel Xeon).", "HSE06 levels in VASP, 4 runs (96 to 97 atoms): 99 to 125 s each on 16 vCPUs (AMD EPYC).", "r²SCAN optical spectrum in VASP, 4 runs (96 to 97 atoms): 346 to 657 s each on 16 vCPUs (AMD EPYC, Intel Xeon)."]}